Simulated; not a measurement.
{"formula": "Hf3ZrS8", "space_group": "R-3m", "property": "point defect", "of": {"defect": "Zr on Hf's site"}, "method": {"name": "HSE06 supercell at one k-point, with the atoms held where r²SCAN+rVV10 left them after a search in PBEsol, and corrected for its size", "program": "VASP 6.6.1, with our DFT code for the band gap and the permittivities, and pydefect 0.10.1 for the correction"}, "notes": ["Charges from +2 to −2 were calculated, in a supercell of 48 atoms whose images lie 10.3 Å apart. There, at one mean-value k-point, away from Γ, VASP relaxed 15 defect structures with PBEsol, and then, with r²SCAN+rVV10, the best at each charge that the defect held. A relaxation stops, often at its first step in the second functional, once it is predicted to gain under 4 meV more in the first or 8 meV in the second, and that gain is counted. One that runs out of steps may have up to 50 meV left. The size correction (after Kumagai and Oba) uses a static permittivity of 5 to 38 by axis.", "Where Zr has a partly filled d or f shell, its levels are less sure, since its structures and spins come from semilocal functionals, and a hybrid too can misplace such a shell.", "An electron that might trap itself beside it wasn't sought. Only the nearest neighbours are listed, so longer bonds may be left out.", "The remaining notes are on the crystal's structure and ground state.", "The gap in r²SCAN+rVV10 is typically 20 to 30% too narrow, by our tests."], "structure": {"cell": {"a": 7.289, "c": 18.011}, "sites": [["Hf", "9d", 0.5, 0, 0.5], ["Zr", "3b", 0, 0, 0.5], ["S", "6c", 0, 0, 0.2463], ["S", "18h", 0.1653, 0.8347, 0.0868]], "relaxed_in": "r²SCAN+rVV10", "starting_structure": "a calculated one from the Alexandria database"}, "values": {"host_band_gap_eV": 1.7, "stable_charges": [0], "transition_levels": []}, "ground_state": {"method": "r²SCAN+rVV10", "program": "our DFT code", "energy_above_hull_meV_per_atom": 8, "magnetic_order": "none"}, "notes_on_the_results": {"notes": ["VASP then ran HSE06 on one of the defect's structures and on the perfect cell, with the atoms held. Those are the states that were stable in r²SCAN or might become so, with any other spin that lay lowest in PBEsol but that neither of the two could hold, and the hybrid hasn't tested any other charge. The valence-band top is the perfect cell's highest level, moved by r²SCAN's step from its k-point to the true top, and the gap of 1.7 eV is HSE06's by our DFT code. These values leave out spin–orbit coupling, which hardly changes the ground state's gap.", "The defect is neutral at every Fermi level, with no level found in the gap. No positive state was found to be stable in the gap. No negative state was found to be stable in the gap.", "Counting from the valence-band top, the study from r²SCAN+rVV10's energies, in the same gap, has no level in the gap.", "At a charge of 0, it has 6 S at 2.56 Å, where Hf had 6 S at 2.54 Å."], "on_the_method": {"known_error": "This sort of defect wasn't checked systematically, but donors' levels deeper than 0.1 eV were 0.3 eV from measured ones on average, and anion vacancies' 0.5 eV."}}, "run_times": {"this_property": ["Our DFT code, r²SCAN single point, 2 runs (12 atoms): 9 s (50 k-points) and 12 s (5×5×5 k-mesh) on 4 vCPUs (AMD EPYC).", "Our DFT code, r²SCAN single point with band energies, 2 runs (12 atoms, 50 k-points): 11 s (bands at 11 k-points) and 16 s (bands at 33 k-points) on 4 vCPUs (AMD EPYC).", "Our DFT code, HSE06 single point with band energies (12 atoms, 4×4×4 k-mesh, bands at 1 k-point): 67 s on 16 vCPUs (AMD EPYC).", "Our DFT code, r²SCAN single point with band energies (12 atoms, 4×4×4 k-mesh, bands at 4 k-points): 7 s on 4 vCPUs (AMD EPYC).", "Our DFT code, r²SCAN DFPT Γ-point phonons, permittivity and Born charges with their ground state (12 atoms, 108 k-points, 6×6×6 k-mesh for the density and further k-points of its own for the field's response): 78 s on 16 vCPUs (AMD EPYC).", "pydefect, finite-size charge corrections, 15 runs: 2 to 4 s each on 4 vCPUs (AMD EPYC), summing to 41 s.", "Its runs, timed or not, include those on the perfect crystal, and the semilocal search for the defect's structures."]}}